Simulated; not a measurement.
{"formula": "HoAgPb", "space_group": "P6_3mc", "property": "electric field gradients and quadrupole couplings", "method": {"name": "r²SCAN", "program": "our DFT code", "known_error": "In our tests on 74 crystals, 83 quadrupole couplings of various elements lay typically 10% from the measured ones, and within 25% four times in five, though small ones can be far off."}, "notes": ["The gradients are for atoms at rest. Vzz is the tensor's principal value of largest size.", "Spin–orbit coupling is left out, which can move the gradients at and beside Pb. In our tests it moved some heavy elements' by next to nothing, and Bi's in Bi₂Se₃ by over half.", "We haven't compared a gradient at Pb with measurement, so the known error doesn't cover it.", "In our tests on five metals of lanthanides with 4f in the core, each relaxed in both codes, our DFT code's and VASP's gradients at atoms other than the lanthanide and Pt differed by up to a quarter, and small ones and their asymmetries by more.", "The remaining notes are on the crystal's structure and ground state.", "Ho is calculated as trivalent, with its 4f electrons held in the core, so their moment and levels are left out. Its PAW file is pslibrary's, regenerated with an added f projector that was set by agreement with VASP.", "The ground state's values with spin–orbit coupling are our DFT code's without it, plus the changes that VASP finds in r²SCAN, since our DFT code can't add it with our PAW files that hold 4f electrons in the core."], "caution": "Some of these results are doubtful; see the notes after them.", "structure": {"cell": {"a": 4.753, "c": 7.481}, "sites": [["Ho", "2a", 0, 0, 0], ["Ag", "2b", "1/3", "2/3", 0.1788], ["Pb", "2b", "1/3", "2/3", 0.7802]], "relaxed_in": "r²SCAN", "starting_structure": "a calculated one from the Materials Project"}, "values": {"sites": {"Ho": {"Vzz_1e21_V_per_m2": null}, "Ag": {"Vzz_1e21_V_per_m2": 0.68, "asymmetry": 0.0, "Vzz_axis": "along c (towards a neighbouring Pb)"}, "Pb": {"Vzz_1e21_V_per_m2": 11.9, "asymmetry": 0.0}}}, "ground_state": {"method": "r²SCAN", "program": "our DFT code", "energy_above_hull_meV_per_atom": 0, "magnetic_order_without_4f_moments": "none"}, "notes_on_the_results": {"notes": ["In 10²¹ V/m², Vzz comes out as −3.53 (asymmetry 0.00) at Ho. That isn't given as a value, since the 4f electrons are frozen as a round shell, which leaves out their own gradient.", "By Löwdin's projections, Ag's d orbitals hold 9.76 electrons, and dxy + dx²−y² − (dxz + dyz)/2 − dz² is −0.04, with z along the axis of Vzz. These counts move charge from anions to cations, so they compare only between sites with like neighbours, and to about 0.03 electron. A positive imbalance makes Vzz more positive, but uneven p orbitals, which aren't counted, often outweigh it.", "At Pb, a coarser mesh of k-points may change the gradient by up to a quarter, or by 0.04 × 10²¹ V/m² where it is small.", "The remaining notes are on the crystal's structure and ground state.", "Learned potentials relaxed some other structures of this formula and put them higher, and DFT didn't calculate them, so one may still be lower."]}, "run_times": {"this_property": ["Our DFT code, r²SCAN single point with electric field gradients, 2 runs (6 atoms): 30 s (1,764 k-points) and 67 s (3,179 k-points) on 4 vCPUs (AMD EPYC).", "Our DFT code, r²SCAN single point (6 atoms, 847 k-points): 19 s on 4 vCPUs (AMD EPYC).", "Together these used 7.7 vCPU-minutes."]}}